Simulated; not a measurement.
{"material": "amorphous SiO₂/largely crystalline HfO₂ with an oxide layer of 75% Sc and 25% Al", "family": "dipole layers between amorphous silica and largely crystalline hafnia", "design": {"dopant": "Sc", "codopant": "Al", "share": 25}, "added_cations_1e14_per_cm2": {"Al": 1.81, "Sc": 5.44}, "method": "Learned potentials made this structure. NEP89 quenched the two films, and PET-MAD relaxed them, and then, with every mass set to 25 u, melted the middle of the stack at 5000 K, held it at 3200 K for 4.5 ps, cooled it to 1400 K in 9 ps and then to 100 K, and relaxed it. r²SCAN at 500 eV (PAW, Γ point, dipole correction) then relaxed it for up to 12 steps, towards 0.12 eV/Å. Atoms tagged 0 stayed where the potentials put them, and those tagged 2 moved as one body. The undoped stacks' and crystalline oxides' values were calculated beforehand in the DFT code, with the same PAW files. A threshold shift is the vacuum step of a blank, which is the same stack with a layer of HfO₂, less this stack's.", "check_against_measurements": "This method missed its check: for six elements, differences between mean shifts were 0.32 V off, where 0.25 was allowed and predicting no change gives 0.44. That supports a large change's direction, and not its size. The other quantities are unchecked. Measured with Al alone, in other stacks: +40 mV for each 10¹⁴/cm² (Suarez-Segovia et al., IEEE Electron Device Letters), and +0.12 V for 0.56 nm of its oxide (Zheng et al., IEEE Transactions on Electron Devices, 2022). Measured with Sc alone, in other stacks: −0.05 V for a whole film of its oxide, with fixed charge taken out (Adachi et al., ECS Transactions 11(4), 157, 2007).", "limits": "There is no silicon channel, gate metal or fixed charge, and the layer was put at the interface by hand. The potentials have no explicit long-range electrostatics. PET-MAD's energies favour large dipoles more than r²SCAN's do, so it probably exaggerates differences between layers. The slab's free faces can set its gap. The melt's height is fixed by an assumed volume for each oxide, which the added thickness mostly repeats.", "note": "This is one small glass. Its step scatters from glass to glass by 0.6 to 1.2 V, depending on the layer, so only the mean of many is a prediction. A state's shares are as the DFT code divides it among the atoms, and another division would give other shares.", "zero_of_the_shifts": "The blank only adds HfO₂ to HfO₂, which should shift nothing, yet its vacuum step lies 0.26 ± 0.05 V from that of the stack with no layer, for an unknown cause. So the zero of these shifts is unsure by about that much, and those from the blank were mostly more negative than the measured ones. This layer's mean shift is negative from the blank and positive from the stack with no layer, so the calculation doesn't show which way it moves a threshold.", "threshold_shift_of_all_cells_V": {"mean": -0.063, "standard_error": 0.067, "cells": 127, "mean_from_the_stack_with_no_layer": 0.198}, "r2SCAN": {"vacuum_step_hafnia_less_silica_eV": -1.112, "slab_gap_eV": 4.131, "highest_filled_state_shares": {"O": 0.92, "Si": 0.0, "Hf": 0.01, "Sc": 0.06, "Al": 0.01}, "lowest_empty_state_shares": {"O": 0.39, "Si": 0.0, "Hf": 0.6, "Sc": 0.01, "Al": 0.0}, "threshold_shift_V": 0.113, "largest_force_left_eV_per_angstrom": 0.087, "dopants": {"Al": {"effective_coordination_number": 3.99, "oxygen_bond_angstrom": 1.755, "share_of_its_oxygens_on_Si": 0.38, "share_of_its_oxygens_on_Hf": 0.38}, "Sc": {"effective_coordination_number": 4.43, "oxygen_bond_angstrom": 2.063, "share_of_its_oxygens_on_Si": 0.29, "share_of_its_oxygens_on_Hf": 0.57}}, "Si_O_Si_bridges": 43, "oxygens_on_one_Si": 10, "O_O_bonds": 0}, "structure_from_the_learned_potentials": {"cell_angstrom": [10.5, 10.5, 29.0], "elements": "O O Si Si Si Si O Si O O O Si O O O O O O O O Si Si Si Si O O O O O O O Si O O O O O O Si O Si O O O Si Si Si Si O O Si Si Si O O O Si O O O O O O Si Si Si O O O O O O Hf O O O Hf O Hf O O Hf Hf O Hf O O O O Hf O Hf Hf O O O O O O O O O O O O O O O O Hf O O Hf Hf O Hf O O O O Hf Hf Hf O Hf Hf Hf Hf O O O O O O Hf O O O O Hf Hf O O Hf Sc Sc O O O O O Al Al Sc O O Sc Sc O Sc O O O O", "tags": "01000011111001110101001001000010001001101101101111101111101100010011000011211122222122212221112211222121211111121222211212121221121122211211212111111111111111111111", "positions_angstrom": [[1.488, 1.186, 7.239], [3.904, 1.526, 10.218], [5.208, 3.607, 6.583], [2.001, 6.512, 8.804], [0.108, 1.765, 7.933], [2.524, 10.424, 7.013], [0.26, 3.667, 11.421], [8.3, 1.021, 12.282], [7.052, 2.203, 17.364], [4.138, 2.372, 12.81], [7.508, 2.431, 12.364], [10.142, 4.735, 8.233], [2.964, 9.984, 8.532], [9.222, 8.506, 10.749], [4.447, 9.507, 10.466], [7.461, 10.006, 18.48], [0.076, 7.246, 5.439], [9.324, 7.526, 13.28], [6.92, 10.474, 6.451], [5.503, 0.132, 12.656], [5.449, 0.636, 6.785], [6.545, 5.991, 6.724], [3.342, 5.442, 11.06], [3.738, 6.014, 6.448], [5.057, 3.62, 8.199], [9.88, 1.298, 12.072], [7.717, 6.801, 5.968], [5.443, 2.107, 6.106], [2.614, 6.814, 5.615], [1.752, 9.341, 6.081], [2.442, 6.634, 10.352], [5.653, 4.68, 9.262], [9.348, 0.839, 7.424], [1.266, 7.563, 7.807], [6.663, 8.628, 11.187], [9.539, 5.99, 7.412], [3.376, 6.123, 8.033], [3.74, 0.366, 14.629], [9.79, 4.887, 11.034], [9.103, 8.836, 6.554], [4.884, 1.182, 13.736], [0.262, 1.741, 9.556], [10.342, 3.314, 7.453], [8.151, 0.236, 13.687], [7.096, 3.936, 11.955], [9.23, 7.217, 6.368], [3.254, 2.371, 11.418], [5.266, 9.235, 11.823], [4.733, 5.553, 10.259], [9.208, 4.58, 9.55], [0.408, 2.077, 11.145], [4.172, 0.146, 9.41], [3.228, 0.443, 16.262], [8.491, 4.861, 12.029], [10.478, 6.311, 11.284], [0.914, 8.734, 12.23], [10.15, 7.8, 11.899], [7.96, 9.428, 8.648], [1.848, 1.621, 11.749], [7.867, 0.327, 10.882], [6.523, 4.466, 6.157], [3.907, 4.44, 6.02], [3.986, 0.092, 6.265], [7.9, 9.317, 10.304], [1.427, 7.761, 6.191], [8.323, 10.082, 7.222], [6.552, 3.904, 10.417], [3.352, 5.664, 12.639], [5.176, 6.732, 6.257], [1.083, 5.178, 8.844], [6.45, 5.825, 8.375], [5.37, 0.556, 8.404], [5.515, 9.435, 18.181], [7.787, 4.962, 18.008], [7.545, 4.225, 21.739], [9.602, 2.261, 15.903], [2.438, 4.432, 17.301], [9.381, 5.422, 19.971], [7.546, 8.006, 23.118], [0.55, 6.76, 21.536], [4.045, 4.231, 21.748], [5.796, 5.342, 22.022], [4.043, 8.009, 23.123], [9.066, 7.732, 19.016], [5.796, 0.098, 22.03], [0.545, 4.23, 21.748], [9.295, 1.46, 23.51], [2.291, 5.718, 19.863], [2.294, 1.465, 23.518], [4.045, 2.761, 23.142], [5.795, 1.462, 23.508], [0.449, 6.601, 19.368], [7.646, 6.386, 19.392], [9.405, 0.236, 19.895], [2.295, 9.158, 23.554], [2.295, 3.91, 23.561], [3.31, 6.411, 17.448], [7.538, 7.416, 15.163], [9.292, 3.906, 23.56], [0.548, 9.484, 21.738], [4.037, 1.512, 21.555], [1.051, 8.295, 18.56], [2.294, 6.715, 23.501], [4.294, 0.666, 17.521], [7.544, 1.508, 21.553], [6.002, 2.732, 19.683], [0.926, 3.251, 18.06], [9.093, 2.655, 19.012], [5.731, 5.495, 19.827], [5.896, 7.049, 16.13], [4.072, 8.564, 19.223], [4.033, 6.76, 21.537], [9.41, 9.425, 17.941], [0.547, 8.008, 23.122], [5.797, 9.153, 23.549], [2.295, 0.103, 22.035], [7.545, 9.48, 21.731], [8.435, 10.195, 16.248], [10.199, 8.295, 16.325], [4.043, 9.485, 21.738], [0.387, 1.68, 19.305], [0.545, 2.76, 23.142], [4.144, 1.714, 19.422], [9.296, 6.71, 23.49], [7.575, 1.386, 19.367], [9.295, 5.341, 22.022], [2.295, 5.348, 22.026], [4.065, 6.666, 19.342], [5.575, 0.292, 19.869], [5.798, 3.907, 23.56], [6.357, 4.661, 13.191], [2.304, 1.005, 19.785], [5.793, 6.713, 23.488], [0.547, 1.512, 21.555], [7.545, 2.758, 23.138], [6.22, 7.39, 18.202], [3.968, 3.493, 18.306], [9.294, 9.151, 23.548], [2.156, 7.706, 14.558], [6.109, 3.856, 17.982], [9.297, 0.097, 22.031], [2.513, 9.514, 16.443], [7.543, 6.754, 21.534], [1.621, 7.755, 16.665], [1.856, 9.545, 13.739], [8.242, 5.849, 14.079], [2.97, 4.219, 15.482], [2.954, 3.858, 10.885], [0.376, 10.373, 14.692], [5.29, 8.906, 16.294], [0.21, 0.467, 17.688], [3.522, 7.088, 13.622], [0.436, 1.099, 16.011], [9.072, 9.052, 14.75], [5.688, 4.84, 16.28], [0.737, 5.794, 17.459], [9.528, 3.962, 17.153], [7.769, 1.427, 15.538], [2.122, 1.606, 16.195], [4.711, 4.395, 14.552], [4.254, 8.399, 12.745], [9.017, 4.852, 15.436], [5.854, 1.98, 14.722], [4.706, 6.446, 14.677]]}, "structure_after_r2SCAN": {"cell_angstrom": [10.5, 10.5, 29.0], "elements": "O O Si Si Si Si O Si O O O Si O O O O O O O O Si Si Si Si O O O O O O O Si O O O O O O Si O Si O O O Si Si Si Si O O Si Si Si O O O Si O O O O O O Si Si Si O O O O O O Hf O O O Hf O Hf O O Hf Hf O Hf O O O O Hf O Hf Hf O O O O O O O O O O O O O O O O Hf O O Hf Hf O Hf O O O O Hf Hf Hf O Hf Hf Hf Hf O O O O O O Hf O O O O Hf Hf O O Hf Sc Sc O O O O O Al Al Sc O O Sc Sc O Sc O O O O", "tags": "01000011111001110101001001000010001001101101101111101111101100010011000011211122222122212221112211222121211111121222211212121221121122211211212111111111111111111111", "positions_angstrom": [[1.488, 1.186, 7.239], [3.885, 1.513, 10.202], [5.208, 3.607, 6.583], [2.001, 6.512, 8.804], [0.108, 1.765, 7.933], [2.524, 10.424, 7.013], [0.235, 3.665, 11.419], [8.265, 1.023, 12.206], [6.946, 2.157, 17.181], [4.122, 2.414, 12.718], [7.51, 2.446, 12.333], [10.142, 4.735, 8.233], [2.964, 9.984, 8.532], [9.23, 8.535, 10.696], [4.476, 9.464, 10.399], [7.363, 9.931, 18.283], [0.076, 7.246, 5.439], [9.341, 7.51, 13.174], [6.92, 10.474, 6.451], [5.454, 0.13, 12.555], [5.449, 0.636, 6.785], [6.545, 5.991, 6.724], [3.32, 5.414, 11.002], [3.738, 6.014, 6.448], [5.057, 3.62, 8.199], [9.848, 1.273, 12.018], [7.717, 6.801, 5.968], [5.443, 2.107, 6.106], [2.614, 6.814, 5.615], [1.752, 9.341, 6.081], [2.451, 6.645, 10.343], [5.653, 4.68, 9.262], [9.348, 0.839, 7.424], [1.266, 7.563, 7.807], [6.676, 8.609, 11.186], [9.539, 5.99, 7.412], [3.376, 6.123, 8.033], [3.65, 0.364, 14.445], [9.784, 4.887, 11.0], [9.103, 8.836, 6.554], [4.826, 1.183, 13.617], [0.26, 1.745, 9.547], [10.342, 3.314, 7.453], [8.067, 0.2, 13.57], [7.088, 3.94, 11.912], [9.23, 7.217, 6.368], [3.211, 2.389, 11.355], [5.253, 9.202, 11.774], [4.74, 5.547, 10.264], [9.194, 4.558, 9.528], [0.385, 2.078, 11.132], [4.172, 0.146, 9.41], [3.112, 0.413, 16.064], [8.472, 4.874, 11.971], [10.476, 6.314, 11.187], [0.952, 8.725, 12.095], [10.173, 7.805, 11.809], [7.96, 9.428, 8.648], [1.828, 1.63, 11.729], [7.814, 0.346, 10.81], [6.523, 4.466, 6.157], [3.907, 4.44, 6.02], [3.986, 0.092, 6.265], [7.887, 9.318, 10.285], [1.427, 7.761, 6.191], [8.323, 10.082, 7.222], [6.555, 3.879, 10.379], [3.313, 5.579, 12.584], [5.176, 6.732, 6.257], [1.083, 5.178, 8.844], [6.45, 5.825, 8.375], [5.37, 0.556, 8.404], [5.416, 9.389, 17.964], [7.684, 4.908, 17.785], [7.451, 4.151, 21.482], [9.507, 2.232, 15.738], [2.34, 4.393, 17.107], [9.297, 5.351, 19.714], [7.452, 7.932, 22.861], [0.456, 6.685, 21.28], [3.951, 4.157, 21.492], [5.702, 5.268, 21.766], [3.949, 7.935, 22.867], [8.981, 7.667, 18.79], [5.702, 0.024, 21.774], [0.451, 4.156, 21.492], [9.201, 1.386, 23.254], [2.203, 5.646, 19.609], [2.2, 1.391, 23.262], [3.951, 2.687, 22.885], [5.701, 1.388, 23.252], [0.351, 6.557, 19.142], [7.565, 6.33, 19.155], [9.326, 0.162, 19.647], [2.201, 9.083, 23.298], [2.201, 3.836, 23.305], [3.212, 6.374, 17.22], [7.474, 7.399, 14.999], [9.198, 3.831, 23.303], [0.454, 9.41, 21.482], [3.944, 1.438, 21.299], [0.967, 8.258, 18.353], [2.2, 6.641, 23.245], [4.19, 0.615, 17.3], [7.45, 1.433, 21.296], [5.897, 2.665, 19.478], [0.84, 3.206, 17.868], [9.004, 2.589, 18.814], [5.642, 5.41, 19.565], [5.832, 7.018, 15.955], [3.959, 8.508, 18.979], [3.939, 6.686, 21.281], [9.339, 9.384, 17.761], [0.453, 7.933, 22.866], [5.703, 9.079, 23.293], [2.201, 0.029, 21.779], [7.451, 9.406, 21.475], [8.378, 10.176, 16.095], [10.115, 8.247, 16.135], [3.949, 9.41, 21.482], [0.304, 1.624, 19.076], [0.451, 2.686, 22.886], [4.038, 1.662, 19.19], [9.202, 6.636, 23.234], [7.472, 1.332, 19.121], [9.201, 5.267, 21.766], [2.201, 5.273, 21.77], [3.98, 6.618, 19.101], [5.469, 0.234, 19.629], [5.704, 3.833, 23.304], [6.327, 4.672, 13.116], [2.213, 0.927, 19.552], [5.699, 6.639, 23.232], [0.453, 1.438, 21.299], [7.451, 2.684, 22.882], [6.113, 7.358, 18.018], [3.859, 3.441, 18.098], [9.2, 9.076, 23.292], [2.05, 7.628, 14.395], [5.995, 3.821, 17.801], [9.203, 0.023, 21.775], [2.4, 9.478, 16.167], [7.449, 6.68, 21.278], [1.527, 7.69, 16.467], [1.817, 9.525, 13.663], [8.229, 5.85, 13.958], [2.85, 4.202, 15.286], [2.915, 3.849, 10.756], [0.279, 10.349, 14.508], [5.214, 8.869, 16.073], [0.15, 0.42, 17.468], [3.439, 7.06, 13.494], [0.339, 1.078, 15.809], [8.993, 9.026, 14.602], [5.582, 4.814, 16.111], [0.652, 5.759, 17.249], [9.451, 3.929, 16.998], [7.697, 1.395, 15.388], [2.025, 1.586, 15.997], [4.597, 4.4, 14.382], [4.212, 8.37, 12.66], [9.003, 4.847, 15.3], [5.784, 1.952, 14.62], [4.629, 6.435, 14.533]]}, "run_times": ["melt and quench of 2 cells with the learned potential PET-MAD, 64 runs (164 atoms): 2,057 to 5,938 s each on 4 vCPUs (AMD EPYC, Intel Xeon).", "r²SCAN relaxation, 128 runs (164 atoms): 103 to 852 s each on 16 vCPUs (AMD EPYC, Intel Xeon).", "HSE06 single point, 4 runs (164 atoms): 403 to 654 s each on 16 vCPUs (AMD EPYC)."]}